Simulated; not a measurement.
{"material": "amorphous SiO₂/largely crystalline HfO₂ with an oxide layer of 50% Ba and 50% Th", "family": "dipole layers between amorphous silica and largely crystalline hafnia", "design": {"dopant": "Ba", "codopant": "Th", "share": 50}, "added_cations_1e14_per_cm2": {"Ba": 3.63, "Th": 3.63}, "method": "Learned potentials made this structure. NEP89 quenched the two films, and PET-MAD relaxed them, and then, with every mass set to 25 u, melted the middle of the stack at 5000 K, held it at 3200 K for 4.5 ps, cooled it to 1400 K in 9 ps and then to 100 K, and relaxed it. r²SCAN at 500 eV (PAW, Γ point, dipole correction) then relaxed it for up to 12 steps, towards 0.12 eV/Å. Atoms tagged 0 stayed where the potentials put them, and those tagged 2 moved as one body. The undoped stacks' and crystalline oxides' values were calculated beforehand in the DFT code, with the same PAW files. A threshold shift is the vacuum step of a blank, which is the same stack with a layer of HfO₂, less this stack's.", "check_against_measurements": "This method missed its check: for six elements, differences between mean shifts were 0.32 V off, where 0.25 was allowed and predicting no change gives 0.44. That supports a large change's direction, and not its size. The other quantities are unchecked. No measured shift was compared for Ba. No measured shift was compared for Th.", "limits": "There is no silicon channel, gate metal or fixed charge, and the layer was put at the interface by hand. The potentials have no explicit long-range electrostatics. PET-MAD's energies favour large dipoles more than r²SCAN's do, so it probably exaggerates differences between layers. The slab's free faces can set its gap. The melt's height is fixed by an assumed volume for each oxide, which the added thickness mostly repeats.", "note": "This is one small glass. Its step scatters from glass to glass by 0.6 to 1.2 V, depending on the layer, so only the mean of many is a prediction. A state's shares are as the DFT code divides it among the atoms, and another division would give other shares.", "zero_of_the_shifts": "The blank only adds HfO₂ to HfO₂, which should shift nothing, yet its vacuum step lies 0.26 ± 0.05 V from that of the stack with no layer, for an unknown cause. So the zero of these shifts is unsure by about that much, and those from the blank were mostly more negative than the measured ones.", "threshold_shift_of_all_cells_V": {"mean": -1.018, "standard_error": 0.074, "cells": 128, "mean_from_the_stack_with_no_layer": -0.753}, "r2SCAN": {"vacuum_step_hafnia_less_silica_eV": -1.3, "slab_gap_eV": 4.295, "highest_filled_state_shares": {"O": 0.94, "Si": 0.0, "Hf": 0.02, "Th": 0.02, "Ba": 0.02}, "lowest_empty_state_shares": {"O": 0.42, "Si": 0.0, "Hf": 0.57, "Th": 0.0, "Ba": 0.0}, "threshold_shift_V": 0.071, "largest_force_left_eV_per_angstrom": 0.1, "dopants": {"Ba": {"effective_coordination_number": 5.59, "oxygen_bond_angstrom": 2.722, "share_of_its_oxygens_on_Si": 0.43, "share_of_its_oxygens_on_Hf": 0.62}, "Th": {"effective_coordination_number": 5.69, "oxygen_bond_angstrom": 2.325, "share_of_its_oxygens_on_Si": 0.71, "share_of_its_oxygens_on_Hf": 0.24}}, "Si_O_Si_bridges": 39, "oxygens_on_one_Si": 18, "O_O_bonds": 0}, "structure_from_the_learned_potentials": {"cell_angstrom": [10.5, 10.5, 30.0], "elements": "O Si O O Si Si O O O O O Si O Si O Si O O Si O O O O Si Si O Si O Si O Si O O O Si Si O O Si O O O Si O Si O Si Si Si O O O Si Si O O O Si O O O O O O O Si O O O O O O O O O Hf Hf O O O O O O O O Hf O O O O O O O Hf O O O O O O Hf Hf O O O O Hf O Hf Hf O O O Hf Hf O O O O Hf O O O Hf O Hf O O O Hf Hf Hf O Hf O Hf O Hf Hf Hf Hf O O Hf O Th Ba O O Th O O O Ba O Th O Th O O O Ba Ba O", "tags": "10000011001001100010110110111100101010111001000100110000111000100000101021221112222212211222121221111221111112211112122111212222222222111122111111111111111111111111", "positions_angstrom": [[8.439, 9.607, 9.759], [5.124, 1.172, 6.324], [5.323, 3.706, 8.662], [8.865, 1.651, 6.027], [7.66, 2.62, 6.546], [10.136, 1.412, 6.997], [5.192, 0.958, 12.779], [3.9, 0.275, 10.481], [8.237, 4.099, 6.294], [4.528, 6.225, 8.668], [9.977, 9.748, 11.918], [8.641, 9.618, 8.154], [7.549, 8.554, 5.303], [4.25, 4.177, 14.649], [3.348, 2.986, 15.574], [0.167, 6.698, 8.688], [8.772, 8.165, 7.452], [3.753, 8.69, 9.129], [2.905, 9.981, 9.505], [9.89, 0.076, 7.876], [9.628, 3.832, 10.208], [0.36, 6.926, 18.844], [0.75, 8.021, 7.892], [1.084, 9.694, 11.912], [3.229, 1.374, 16.232], [2.434, 0.303, 8.188], [5.933, 7.161, 11.514], [6.906, 5.855, 11.487], [2.407, 3.252, 10.777], [3.201, 4.493, 10.042], [5.025, 7.752, 8.713], [9.002, 6.321, 5.484], [5.926, 1.903, 10.419], [10.246, 2.674, 8.026], [8.933, 0.076, 10.986], [6.013, 2.256, 8.859], [7.877, 0.69, 11.982], [3.163, 4.462, 7.265], [10.373, 2.568, 9.622], [1.417, 4.003, 11.794], [6.044, 7.856, 9.99], [3.552, 1.296, 5.944], [1.809, 5.321, 6.963], [2.848, 1.82, 17.756], [9.44, 5.14, 6.512], [1.423, 5.681, 8.516], [2.34, 0.419, 6.578], [10.47, 7.443, 13.53], [8.935, 7.883, 5.844], [7.305, 10.165, 7.43], [1.657, 9.463, 10.407], [0.516, 5.922, 13.347], [4.047, 4.688, 8.657], [1.264, 8.144, 6.343], [5.156, 1.198, 7.962], [0.493, 4.634, 6.242], [6.231, 8.036, 12.857], [4.674, 1.371, 11.348], [9.819, 1.248, 10.318], [9.471, 5.82, 7.99], [0.996, 1.225, 6.173], [10.416, 8.448, 5.439], [1.273, 8.214, 12.739], [2.024, 6.709, 6.096], [6.22, 2.295, 5.834], [6.49, 9.203, 6.382], [7.465, 2.416, 8.15], [5.609, 8.139, 7.237], [10.478, 6.741, 10.301], [2.268, 9.375, 6.056], [1.511, 2.407, 9.784], [5.518, 10.246, 5.647], [4.428, 5.105, 24.647], [3.25, 4.905, 13.646], [6.913, 10.354, 22.88], [8.388, 3.354, 24.267], [9.644, 7.017, 20.456], [3.015, 3.479, 19.837], [10.131, 8.127, 14.928], [1.663, 3.351, 22.881], [4.43, 8.603, 24.644], [6.91, 3.355, 22.884], [9.635, 3.363, 22.679], [4.431, 1.604, 24.644], [0.444, 1.729, 21.019], [5.798, 5.105, 23.174], [4.388, 10.356, 22.687], [8.105, 6.495, 19.357], [4.306, 6.864, 11.673], [1.663, 6.851, 22.883], [1.988, 1.599, 24.694], [9.683, 1.606, 24.633], [5.412, 7.431, 18.622], [0.549, 5.102, 23.166], [3.416, 5.819, 18.227], [7.242, 8.606, 24.695], [1.987, 5.099, 24.696], [6.344, 10.118, 18.536], [5.768, 8.632, 21.049], [7.257, 3.594, 20.074], [6.635, 0.184, 16.547], [0.552, 8.6, 23.164], [4.384, 6.856, 22.689], [5.402, 5.202, 21.002], [1.473, 4.077, 17.959], [7.032, 10.255, 14.603], [3.504, 3.92, 17.587], [2.767, 6.928, 20.433], [7.348, 7.922, 18.14], [0.553, 1.6, 23.163], [7.243, 1.603, 24.694], [9.889, 3.057, 18.982], [5.704, 8.462, 16.069], [6.728, 10.32, 20.419], [10.052, 10.349, 20.466], [1.988, 8.602, 24.695], [4.517, 5.125, 15.994], [6.912, 6.854, 22.884], [1.665, 10.352, 22.878], [4.448, 7.052, 16.807], [5.254, 3.399, 18.344], [8.49, 9.032, 19.906], [9.681, 5.107, 24.64], [8.967, 2.994, 20.691], [9.683, 8.603, 24.635], [8.389, 6.852, 24.268], [4.383, 3.36, 22.689], [9.635, 6.855, 22.679], [7.241, 5.104, 24.697], [3.133, 3.35, 24.273], [8.389, 10.353, 24.265], [5.8, 1.604, 23.173], [9.638, 10.355, 22.679], [3.135, 10.35, 24.27], [0.338, 8.614, 21.052], [5.145, 3.319, 20.331], [4.677, 0.702, 16.097], [4.669, 6.975, 20.504], [3.135, 6.85, 24.273], [5.801, 8.605, 23.172], [1.266, 2.306, 19.127], [0.214, 5.214, 20.9], [7.51, 6.637, 16.61], [1.687, 5.611, 19.426], [8.371, 1.075, 20.58], [7.155, 1.953, 13.681], [4.011, 9.497, 14.02], [7.436, 1.908, 16.099], [8.823, 3.459, 13.209], [9.022, 5.216, 11.746], [2.052, 0.606, 15.516], [0.59, 0.384, 18.843], [3.567, 2.536, 11.597], [0.91, 2.414, 13.836], [2.952, 7.949, 16.127], [7.66, 8.103, 14.724], [8.201, 9.273, 16.839], [2.338, 6.087, 11.9], [8.979, 7.308, 12.882], [1.812, 0.341, 12.704], [5.598, 3.559, 14.117], [7.726, 4.167, 17.525], [0.817, 9.017, 16.964], [5.671, 1.481, 20.981]]}, "structure_after_r2SCAN": {"cell_angstrom": [10.5, 10.5, 30.0], "elements": "O Si O O Si Si O O O O O Si O Si O Si O O Si O O O O Si Si O Si O Si O Si O O O Si Si O O Si O O O Si O Si O Si Si Si O O O Si Si O O O Si O O O O O O O Si O O O O O O O O O Hf Hf O O O O O O O O Hf O O O O O O O Hf O O O O O O Hf Hf O O O O Hf O Hf Hf O O O Hf Hf O O O O Hf O O O Hf O Hf O O O Hf Hf Hf O Hf O Hf O Hf Hf Hf Hf O O Hf O Th Ba O O Th O O O Ba O Th O Th O O O Ba Ba O", "tags": "10000011001001100010110110111100101010111001000100110000111000100000101021221112222212211222121221111221111112211112122111212222222222111122111111111111111111111111", "positions_angstrom": [[8.432, 9.659, 9.759], [5.124, 1.172, 6.324], [5.323, 3.706, 8.662], [8.865, 1.651, 6.027], [7.66, 2.62, 6.546], [10.136, 1.412, 6.997], [5.218, 1.095, 12.791], [3.907, 0.297, 10.511], [8.237, 4.099, 6.294], [4.528, 6.225, 8.668], [9.934, 9.792, 11.907], [8.641, 9.618, 8.154], [7.549, 8.554, 5.303], [4.378, 4.564, 14.546], [3.496, 3.411, 15.488], [0.167, 6.698, 8.688], [8.772, 8.165, 7.452], [3.753, 8.69, 9.129], [2.919, 9.996, 9.518], [9.89, 0.076, 7.876], [9.608, 3.847, 10.233], [0.603, 7.535, 18.753], [0.75, 8.021, 7.892], [1.042, 9.801, 11.929], [3.396, 1.83, 16.166], [2.434, 0.303, 8.188], [5.979, 7.323, 11.511], [6.926, 6.0, 11.523], [2.409, 3.364, 10.795], [3.242, 4.567, 10.06], [5.025, 7.752, 8.713], [9.002, 6.321, 5.484], [5.906, 1.953, 10.423], [10.246, 2.674, 8.026], [8.951, 0.166, 10.947], [6.013, 2.256, 8.859], [7.921, 0.922, 11.866], [3.163, 4.462, 7.265], [10.397, 2.62, 9.623], [1.442, 4.166, 11.784], [6.082, 7.918, 9.946], [3.552, 1.296, 5.944], [1.809, 5.321, 6.963], [3.034, 2.331, 17.684], [9.44, 5.14, 6.512], [1.423, 5.681, 8.516], [2.34, 0.419, 6.578], [10.535, 7.516, 13.614], [8.935, 7.883, 5.844], [7.305, 10.165, 7.43], [1.679, 9.496, 10.453], [0.595, 6.019, 13.377], [4.047, 4.688, 8.657], [1.264, 8.144, 6.343], [5.156, 1.198, 7.962], [0.493, 4.634, 6.242], [6.333, 8.259, 12.805], [4.659, 1.434, 11.353], [9.951, 1.237, 10.274], [9.471, 5.82, 7.99], [0.996, 1.225, 6.173], [10.416, 8.448, 5.439], [1.28, 8.343, 12.784], [2.024, 6.709, 6.096], [6.22, 2.295, 5.834], [6.49, 9.203, 6.382], [7.465, 2.416, 8.15], [5.609, 8.139, 7.237], [10.494, 6.798, 10.291], [2.268, 9.375, 6.056], [1.539, 2.534, 9.77], [5.518, 10.246, 5.647], [4.648, 5.781, 24.557], [3.34, 5.217, 13.535], [7.132, 11.03, 22.79], [8.607, 4.03, 24.177], [9.914, 7.67, 20.375], [3.209, 4.048, 19.745], [10.215, 8.212, 15.009], [1.882, 4.027, 22.791], [4.65, 9.279, 24.554], [7.129, 4.031, 22.794], [9.854, 4.039, 22.589], [4.65, 2.28, 24.554], [0.666, 2.372, 20.92], [6.017, 5.781, 23.084], [4.607, 11.032, 22.597], [8.37, 7.092, 19.302], [4.347, 7.103, 11.678], [1.882, 7.527, 22.793], [2.208, 2.275, 24.604], [9.902, 2.282, 24.543], [5.53, 8.092, 18.578], [0.769, 5.778, 23.076], [3.69, 6.311, 18.155], [7.462, 9.282, 24.605], [2.207, 5.775, 24.606], [6.591, 10.678, 18.465], [5.973, 9.291, 20.969], [7.457, 4.228, 19.964], [6.751, 0.561, 16.441], [0.772, 9.276, 23.074], [4.604, 7.532, 22.599], [5.616, 5.856, 20.908], [1.681, 4.644, 17.851], [7.403, 10.631, 14.528], [3.7, 4.42, 17.468], [2.96, 7.506, 20.332], [7.491, 8.446, 18.151], [0.772, 2.276, 23.073], [7.463, 2.279, 24.604], [10.066, 3.66, 18.868], [5.798, 9.082, 15.922], [6.944, 10.969, 20.343], [10.239, 10.994, 20.38], [2.208, 9.278, 24.605], [4.654, 5.57, 15.844], [7.131, 7.53, 22.795], [1.885, 11.028, 22.788], [4.736, 7.499, 16.744], [5.445, 3.932, 18.256], [8.686, 9.657, 19.912], [9.901, 5.783, 24.55], [9.171, 3.665, 20.583], [9.902, 9.279, 24.545], [8.608, 7.528, 24.178], [4.602, 4.036, 22.599], [9.855, 7.531, 22.589], [7.46, 5.78, 24.607], [3.353, 4.026, 24.183], [8.608, 11.029, 24.175], [6.019, 2.28, 23.083], [9.858, 11.031, 22.589], [3.354, 11.026, 24.18], [0.581, 9.281, 20.965], [5.339, 3.962, 20.241], [4.836, 1.163, 16.007], [4.851, 7.624, 20.451], [3.354, 7.526, 24.183], [6.02, 9.281, 23.082], [1.454, 2.884, 19.025], [0.449, 5.859, 20.817], [7.238, 7.092, 16.626], [1.917, 6.185, 19.305], [8.575, 1.742, 20.507], [7.192, 2.222, 13.564], [3.908, 9.73, 13.983], [7.509, 2.315, 15.978], [8.916, 3.667, 13.209], [9.061, 5.364, 11.715], [2.21, 1.023, 15.499], [0.721, 0.987, 18.723], [3.539, 2.586, 11.602], [0.927, 2.704, 13.85], [3.162, 8.323, 16.109], [7.727, 8.451, 14.656], [8.375, 9.618, 16.792], [2.372, 6.291, 11.824], [9.051, 7.401, 12.947], [1.716, 0.482, 12.719], [5.704, 3.929, 13.978], [7.849, 4.566, 17.351], [0.953, 9.483, 16.872], [5.887, 2.139, 20.893]]}, "run_times": ["melt and quench of 2 cells with the learned potential PET-MAD, 64 runs (164 atoms): 2,105 to 6,146 s each on 4 vCPUs (AMD EPYC, Intel Xeon).", "r²SCAN relaxation, 128 runs (164 atoms): 163 to 2,644 s each on 16 vCPUs (AMD EPYC, Intel Xeon).", "HSE06 single point, 4 runs (164 atoms): 470 to 730 s each on 16 vCPUs (AMD EPYC, Intel Xeon)."]}